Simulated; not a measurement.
{"title": "A matched pair for the selective deposition of HfO₂: HfCl₄, with C₆H₆ as the inhibitor, on W(110) and on SiO₂", "precursor": "HfCl₄ [hafnium tetrachloride]", "inhibitor": "C₆H₆ [benzene]", "co-reactant": "H₂O [water]", "series": ["Selective deposition: HfCl₄ [hafnium tetrachloride], after each inhibitor, on two surfaces. The first is bare W(110), and the second is amorphous SiO₂ with 4.1 OH per nm²"], "method": "Plane-wave PAW DFT, on periodic slabs. Learned potentials quenched any glass and proposed the poses and paths, and r²SCAN+rVV10 refined the lowest, so it gives the structures, bond lengths and charges. The other functionals' energies are single points on those structures, with hybrids only where the slab has a gap. A lower pose or path may exist, and only a few sorts of first reaction were searched. On a layer those were up to three sorts at what is left of the surface, and one attack on the inhibitor.", "known_errors": "Such calculations failed our test of whether they predict a measured selectivity. A kinetic rule, which we fixed beforehand, turned their energies into a call of growth on one surface, on the other, or with no selectivity. It was right for 22 of 50 published cases (44%), where always saying “no selectivity” is right for 25. Of the 25 selective cases it got 6 and had 3 backwards, and it called 9 of the other 25 selective. Where all the functionals agreed it was right for 19 of 38. On 24 further cases it got 11, as does that same guess. This tests the slabs, the energies and that rule together, and says nothing of any one energy's accuracy. The simpler comparisons of rates that are given here weren't tested themselves, and neither they nor the methods' agreement should be read as a forecast of whether or where a film grows. Each surface is one small, ideal patch, which is taken to stay as it is. A rate is that of the most reactive site that was found, however scarce, so a face with few such sites can seem as reactive as one with many. Steps, grain boundaries, dirt, later reactions, the precursor's decomposition in the gas and the growth of nuclei are left out, so a ratio of first steps' rates isn't a film's selectivity. This method's transition states missed our check against measurements: r²SCAN+rVV10 put 18 of 19, mostly of small molecules on silicon and metals, lower against the gas than experiments do, and was off by 0.38 eV on average (76% of their mean size, or 3.7 decades in a rate at 250 °C), and rev-vdW-DF2 by 0.30 eV (59%). A second check judged r²SCAN+rVV10's mean errors by pass marks that we fixed beforehand. Its measurements are mostly of small molecules, and its desorptions mostly of weakly bound ones, near 200 K. The 55 free-energy barriers to desorption from metals were 22% off, mostly too high, which passes, but is no better than guessing one value for all (rev-vdW-DF2 was 30% off, mostly too low, and misses). Without Au and Ag r²SCAN+rVV10's error is 32%, which would miss. The 31 on bare oxides and graphite were 18% off, which passes (rev-vdW-DF2 was 29% off, and misses). The 20 prefactors of desorption were 1.5 decades off, mostly too high, which only just passes, but is no better than guessing one value for all. The 16 free-energy barriers to a first reaction on metals were 26% off, mostly too low, which misses (rev-vdW-DF2 was 26% off, mostly too low, and misses). The 14 free-energy barriers to a layer's decomposition on metals were 51% off, mostly too high, which misses, and is no better than guessing one value for all (rev-vdW-DF2 was 50% off, and misses). The worst was four times too high, in a perfect layer that left its fragments no free site, and 3 more layers gave no value. The 10 chances that a precursor reacts at a collision were 4.2 decades off, too high in 8, which misses, and is no better than guessing one value for all (rev-vdW-DF2 was 4.0 decades off, too high in 8, and misses). About half of those references are our estimates from the dose that saturates a face, whereas the calculation is for its best site. The 12 chances that H₂ or CH₄ reacts at a collision with a metal were 1.6 decades off, too high in 12, which passes (rev-vdW-DF2 was 1.0 decades off, too high in 10, and passes). The 43 full layers' densities were 27% off, which misses. On metals the outcome was right for 42 of 43 molecules that react on heating, and 18 of 27 that leave whole, which misses. Another 5 of its slowest cases hadn't ended. No rate was checked for a precursor of Mo, Ru or Hf, on a native oxide, or for any precursor on a layer. The SiO₂ slab isn't in its lowest form. The values here count from the slab as it was prepared, unless they say otherwise.", "definitions": "Energies are electronic ones, in eV, with no zero-point term. A binding energy, a top and a reaction energy count from the surface and the molecule apart, and are negative where they lie lower. A reaction's top is its highest saddle, or what stands in for one, and its products may lie higher still. Its barrier is that top above the whole molecule's bound state, as it's given. No barrier was searched between that state and the gas or a path's start, so the desorption barrier is taken as the binding's size. A reaction's values are those of the site where its path was followed, and its product may lie lower at another. A table of the fastest reaction's rates takes each method's own fastest at each temperature. But on a layer each reaction's way in from the gas was followed too, and gives the top where it's the harder step. A layer's loss counts from the intact layer, with any co-reactant apart. It's that of one of the better-held molecules, so a weaker one may go sooner, and the last ones later. A method that has no value for it is given r²SCAN+rVV10's in the fates. Those and the uptakes are a freshly dosed layer's, before any co-reactant. A star marks what is bound to the surface, and ·H a molecule or ligand that has taken up a hydrogen.", "rates": {"about": "Rates are by transition-state theory, from each named method's energies on r²SCAN+rVV10's structures, with a value for each temperature. The spread is the range of the methods' logarithms. rev-vdW-DF2 and optB88-vdW are close kin, so their agreement shows little. Gases are ideal, with their translation, rigid rotation, symmetry number and spin. Calculated vibrations are r²SCAN+rVV10's harmonic ones, of the whole molecule and of the surface's light atoms that it engages. A small imaginary one counts as real, and any under 50 cm⁻¹ is raised to that. Vibrations from the clean face are r²SCAN+rVV10's harmonic ones for the same sort of state without the inhibitor, so they leave out any entropy that crowding takes. Estimated vibrations come from a rule of ours, which turns a gas's rigid motions into soft vibrations and is fitted to calculated ones, so their prefactors are only typical ones. On 919 calculated states, most of them outside that fit, it misses the free energy's thermal part by 12% on average (about 13-fold in a rate at 280 °C), and by far more with bulky ligands, so it's shifted to match a like calculated state where there is one. Every site is taken to cover 0.2 nm², to match the calculated one, to ignore its neighbours and to trap each molecule that strikes it while it's empty. Desorption follows from that by detailed balance. “At once” marks a constant over kT/h, about 10¹³ s⁻¹, where this theory fails and no spread is given. A reaction's rate is how fast an unreacted site is converted for good, if that were its only reaction. A product can fall back until its by-product leaves, or until a further step uses it up, which is assumed to take a second. Only the time that a site spends unreacted is counted, so a rate can exceed that step's. A layer's group that leaves as a molecule counts as lost only once it's in the gas. An H atom that splits off an arriving molecule on a metal is assumed not to return. The rate includes the wait for a molecule, so it can't exceed the collisions, and methods that all reach that limit may still differ on the barrier. Tunnelling, other conformers and a weakly bound molecule's free gliding are left out, so the spread isn't the whole error. These are single steps on an ideal face, and not rates of growth.", "celsius": [150, 250, 350], "pressures_Pa": {"precursor": 10, "inhibitor": 100, "co-reactant": 100}}, "surfaces": {"W(110)": {"is": "bare W(110)", "work_function_eV": {"r²SCAN+rVV10": 4.99}}, "SiO₂": {"is": "amorphous SiO₂ with 4.1 OH per nm²", "note": "This is one patch of 1.5 nm² of one glass, whose sites differ from each other and from other patches'. It has strained small rings, and hollows about 5 Å deep.", "slab's_band_edges_from_the_vacuum_eV": {"r²SCAN+rVV10": {"highest_filled": -8.15, "lowest_empty": -1.93}, "HSE06-D3(BJ)": {"highest_filled": -9.09, "lowest_empty": -1.75}}}}, "precursor_on_the_clean_surfaces": {"W(110)": {"cell": "1.13 nm², 64 atoms before the gas, 3×3 k-points and 510 eV", "whole_molecule": {"held_by": "4 bonds between its Hf and the face's W and 3 bonds between its Cl and the face's W", "shortest_distances_Å": {"its Hf to the face's W": 2.76, "its Cl to the face's W": 2.51}, "its_most_stretched_bond": "Hf–Cl, by 10%", "bader_charge_of_the_bound_molecule_e": -0.65, "binding_energy_eV": {"r²SCAN+rVV10": -3.09, "rev-vdW-DF2": -2.74, "optB88-vdW": -2.7, "spread": "0.39 eV (13%)"}, "vibrations": "calculated", "desorption": {"log10_prefactor_per_second_at_250_C": 17.4, "log10_rate_constant_per_second": {"r²SCAN+rVV10": [-18.1, -11.3, -6.7], "rev-vdW-DF2": [-14.0, -8.0, -3.9], "optB88-vdW": [-13.5, -7.6, -3.6], "spread": [4.6, 3.7, 3.1]}}}, "fastest_reaction_by_r²SCAN+rVV10_at_250_C": {"equation": "HfCl₄ → HfCl₃* + Cl*", "doubts": ["Some of these results are doubtful; see the notes after them."], "sort": "scission of its Hf–Cl bond", "lengths_at_its_top_Å": {"Hf–Cl, parting": 3.27}, "bader_charge_of_the_gas's_atoms_at_its_end_e": -1.16, "reaction_energy_eV": {"rev-vdW-DF2": -2.66, "optB88-vdW": -2.48}, "vibrations": "calculated", "log10_prefactor_per_second_at_250_C": 12.2, "notes_on_the_results": {"doubts": ["By r²SCAN+rVV10 at 250 °C its product mostly falls back, so its rate rests on the assumed further step, and would be higher if that is quicker, as when its parts move apart on the metal or one of them desorbs."]}}}, "SiO₂": {"cell": "1.45 nm², 101 atoms before the gas, 1×1 k-points and 540 eV", "whole_molecule": {"held_by": "2 bonds between its Hf and the face's O and 2 hydrogen bonds between its Cl and the face's H", "shortest_distances_Å": {"its Hf to the face's O": 2.32, "its Cl to the face's H": 2.36}, "its_most_stretched_bond": "Hf–Cl, by 6%", "bader_charge_of_the_bound_molecule_e": -0.04, "binding_energy_eV": {"r²SCAN+rVV10": -1.32, "rev-vdW-DF2": -1.03, "optB88-vdW": -1.28, "HSE06-D3(BJ)": -1.36, "ωB97M-V": -1.44, "spread": "0.41 eV (31%)"}, "vibrations": "calculated", "desorption": {"log10_prefactor_per_second_at_250_C": 17.4, "log10_rate_constant_per_second": {"r²SCAN+rVV10": [3.0, 5.7, 7.6], "rev-vdW-DF2": [6.4, 8.5, 9.9], "optB88-vdW": [3.5, 6.2, 8.0], "HSE06-D3(BJ)": [2.5, 5.4, 7.3], "ωB97M-V": [1.6, 4.6, 6.7], "spread": [4.8, 3.9, 3.2]}}}, "fastest_reaction_by_r²SCAN+rVV10_at_250_C": {"equation": "O–H* + HfCl₄ → O–HfCl₃* + HCl", "sort": "exchange of its Cl with the face's O–H", "lengths_at_its_top_Å": {"O–H, parting": 1.39, "H–Cl, forming": 1.43, "Hf–O, forming": 2.1}, "reaction_energy_with_the_by_product_in_the_gas_eV": {"r²SCAN+rVV10": -0.56, "rev-vdW-DF2": -0.43, "optB88-vdW": -0.59, "HSE06-D3(BJ)": -0.66, "ωB97M-V": -0.67, "spread": "0.24 eV (43%)"}, "desorption_barrier_of_the_by_product_eV": {"r²SCAN+rVV10": 0.5, "rev-vdW-DF2": 0.4, "optB88-vdW": 0.49, "HSE06-D3(BJ)": 0.43, "ωB97M-V": 0.49, "spread": "0.10 eV (20%)"}, "vibrations": "calculated", "log10_prefactor_per_second_at_250_C": 12.5}}}, "inhibitor_on_the_clean_surfaces": {"W(110)": {"cell": "1.13 nm², 64 atoms before the gas, 3×3 k-points and 510 eV", "whole_molecule": {"held_by": "10 bonds between its C and the face's W", "shortest_distances_Å": {"its C to the face's W": 2.18}, "its_most_stretched_bond": "C–C, by 5%", "bader_charge_of_the_bound_molecule_e": -1.08, "binding_energy_eV": {"r²SCAN+rVV10": -2.93, "rev-vdW-DF2": -2.5, "optB88-vdW": -2.24, "spread": "0.69 eV (24%)"}, "vibrations": "calculated", "desorption": {"log10_prefactor_per_second_at_250_C": 17.4, "log10_rate_constant_per_second": {"r²SCAN+rVV10": [-17.9, -11.1, -6.6], "rev-vdW-DF2": [-12.8, -7.0, -3.1], "optB88-vdW": [-9.6, -4.4, -1.0], "spread": [8.3, 6.7, 5.6]}}}, "fastest_reaction_by_r²SCAN+rVV10_at_250_C": {"equation": "C₆H₆ → C₆H₅* + H*, by C–H scission", "doubts": ["Some of these results are doubtful; see the notes after them."], "sort": "scission of one of its C–H bonds", "lengths_at_its_top_Å": {"C–H, parting": 1.67}, "bader_charge_of_the_gas's_atoms_at_its_end_e": -1.75, "reaction_energy_eV": {"r²SCAN+rVV10": -3.08, "rev-vdW-DF2": -2.61, "optB88-vdW": -2.33, "spread": "0.75 eV (24%)"}, "vibrations": "calculated", "log10_prefactor_per_second_at_250_C": 13.5, "notes_on_the_results": {"doubts": ["By r²SCAN+rVV10 at 250 °C its H could return within a second, so its rate holds only if that H is carried off."]}}}, "SiO₂": {"cell": "1.45 nm², 101 atoms before the gas, 1×1 k-points and 540 eV", "whole_molecule": {"held_by": "no bond or hydrogen bond, going by distances", "shortest_distances_Å": {"its C to the face's H": 2.33}, "bader_charge_of_the_bound_molecule_e": 0.04, "binding_energy_eV": {"r²SCAN+rVV10": -0.66, "rev-vdW-DF2": -0.61, "optB88-vdW": -0.84, "HSE06-D3(BJ)": -0.78, "ωB97M-V": -0.7, "spread": "0.23 eV (35%)"}, "vibrations": "calculated", "desorption": {"log10_prefactor_per_second_at_250_C": 15.1, "log10_rate_constant_per_second": {"r²SCAN+rVV10": [8.5, 9.8, 10.6], "rev-vdW-DF2": [9.0, 10.2, 11.0], "optB88-vdW": [6.3, 8.0, 9.1], "HSE06-D3(BJ)": [7.1, 8.6, 9.7], "ωB97M-V": [8.0, 9.4, 10.3], "spread": [2.7, 2.2, 1.9]}}}, "reactions": "None was found, of the sorts that are searched."}}, "inhibitor_layers": {"W(110)": {"form": "a layer of C₆H₅ from C₆H₆, held by C–W bonds (C₆H₆ → C₆H₅* + ½ H₂)", "molecules_in_the_cell": 4, "molecules_per_nm2": 2.7, "height_Å": 2.9, "bonds_to_the_face": {"C–W": {"for_each_molecule": 9.5, "mean_Å": 2.38}}, "share_of_the_face_hidden_from_above": 0.86, "widest_opening_from_above_Å": 1.7, "widest_opening_with_one_missing_Å": 5.2, "energy_of_adding_the_first_eV": {"r²SCAN+rVV10": -2.03, "rev-vdW-DF2": -1.78, "optB88-vdW": -1.59, "spread": "0.44 eV (22%)"}, "loss_by_H₂O": {"equation": "C₆H₅* + H₂O → C₆H₆ + OH*", "doubts": ["Some of these results are doubtful; see the notes after them."], "note": "In r²SCAN+rVV10 its top is crossed far faster than this, and the rate is set by the escape of what leaves.", "reaction_energy_with_the_by_product_adsorbed_eV": {"r²SCAN+rVV10": -0.86, "rev-vdW-DF2": -0.75, "optB88-vdW": -0.78, "spread": "0.11 eV (13%)"}, "reaction_energy_with_the_by_product_in_the_gas_eV": {"r²SCAN+rVV10": 0.58, "rev-vdW-DF2": 0.35, "optB88-vdW": 0.05, "spread": "0.53 eV (91%)"}, "vibrations": "calculated", "log10_rate_per_molecule_per_second": {"r²SCAN+rVV10": [-1.8, -0.3, 0.8], "rev-vdW-DF2": [0.9, 2.0, 2.5], "optB88-vdW": [3.5, 3.1, 2.9], "spread": [5.3, 3.4, 2.1]}, "notes_on_the_results": {"doubts": ["This is of H₂O's binding. The face has rearranged under the bound molecule, in that 5 of its W–C bonds parted. The binding includes that, and no barrier to it was searched for.", "The layer is crowded, in that its weakest molecule gains 0.5 eV less than a lone one in r²SCAN+rVV10. Any one molecule's loss can relieve that, so a fast loss may only thin the layer."]}}}, "SiO₂": {"no_layer": "No layer was built, since by r²SCAN+rVV10 the whole molecule leaves within a second even at 100 °C, and no reaction that was found would leave a lasting product within an hour at 1 kPa and up to 400 °C."}}, "precursor_on_a_full_layer": {"W(110)": {"cell": "1.48 nm², with 128 atoms in the slab and its layer, 2×2 k-points and a cutoff of 510 eV", "not_searched": ["No attack on the inhibitor was searched, since none of the usual sorts suits it and this precursor."], "whole_molecule": {"held_by": "bonding of its Hf to an inhibitor's C", "shortest_distances_Å": {"its Hf to an inhibitor's C": 2.65}, "height_of_its_Hf_above_the_undisturbed_layer's_highest_heavy_atom_Å": 2.5, "bader_charge_of_the_bound_molecule_e": -0.1, "binding_energy_eV": {"r²SCAN+rVV10": -0.67, "rev-vdW-DF2": -0.52, "optB88-vdW": -0.68, "spread": "0.16 eV (24%)"}, "vibrations": "estimated", "desorption": {"log10_prefactor_per_second_at_250_C": 18.3, "log10_rate_constant_per_second": {"r²SCAN+rVV10": [11.0, 12.4, "at once"], "rev-vdW-DF2": [12.8, "at once", "at once"], "optB88-vdW": [10.9, 12.3, "at once"], "spread": [1.9, null, null]}}}}}, "precursor_on_a_layer_with_one_molecule_missing": {"W(110)": {"cell": "1.48 nm², with 117 atoms in the slab and its layer, 2×2 k-points and a cutoff of 510 eV", "not_searched": ["No further reaction was searched, since in the learned potential the precursor reacts freely with the face itself."], "whole_molecule": {"held_by": "bonding of its Hf to the face's W and bonding of its Cl to the face's W", "shortest_distances_Å": {"its Cl to the face's W": 2.58, "its Hf to the face's W": 2.66}, "height_of_its_Hf_above_the_undisturbed_layer's_highest_heavy_atom_Å": 0.1, "bader_charge_of_the_bound_molecule_e": -0.69, "binding_energy_eV": {"r²SCAN+rVV10": -2.81, "rev-vdW-DF2": -2.45, "optB88-vdW": -2.54, "spread": "0.36 eV (13%)"}, "vibrations": "estimated", "desorption": {"log10_prefactor_per_second_at_250_C": 18.3, "log10_rate_constant_per_second": {"r²SCAN+rVV10": [-14.5, -8.2, -3.9], "rev-vdW-DF2": [-10.1, -4.7, -1.0], "optB88-vdW": [-11.2, -5.5, -1.7], "spread": [4.4, 3.5, 2.9]}}}}}, "comparison": {"about": "These are calculated steps on ideal slabs, and no forecast of whether or where a film grows, even where the methods agree. A rule that we built on such steps called 22 of 50 published cases of selective deposition rightly (44%), where always saying “no selectivity” gets 25. What follows comes from the same states as the rates above. The precursor's uptake is how often an empty site gains it for at least a second. Where the bound molecule stays that long, every collision is assumed to count, less any that a calculated saddle before that state turns back. Otherwise it's the collisions times the chance of its likeliest reaction that leaves its central atom there. It has a range where a product can fall back or carry that atom off, or where the whole molecule, if it ignored its neighbours, would fill most sites but leaves within a second, as the further step that uses that state up takes a second or no time. Where r²SCAN+rVV10 has a by-product leave within that second, its calculated exit is the further step, and gives no range. By our own criterion the inhibitor stays where a lone molecule takes the layer's form within 100 s at 100 Pa, and then can't return to the gas within a second. A form that loses an H to a metal, or an acidic one to a bare metallic nitride's N or a metal's adsorbed O (whose hop to the metal is assumed), stays instead unless it's over 0.2 eV uphill in free energy, with that H adsorbed or gone as H₂ at 0.1 Pa, and always where we lack the H's energy. The layer is then taken to be complete, unless heat removes one of its molecules, or takes one over the top of a scission on a metal (other than a β hydrogen's), within a second, which may only thin it, and the precursor then has no rate. Nor has it where a form that wouldn't last crosses such a top, or loses one of two fragments other than H, sooner than it returns to the gas. Otherwise, where no form stays the surface is taken to be clean, though a few molecules may still break there, and where only another form does, whose layer wasn't calculated, the precursor has no rate. A layer is full by our own cut-off on what a further molecule gains, and a missing molecule's site is as it was before the inhibitor came. Further bonds, cross-links and reactions of a molecule's leftover ligands are left out, and only a few sorts of loss were searched. A form that has given off a by-product is assumed not to return, though on a hydroxylated oxide it might, by taking a neighbouring OH's proton.", "the_inhibitor's_fate": {"W(110)": {"note": "These leave out its decomposition, which has no calculated rate.", "r²SCAN+rVV10": ["stays unless it decomposes", "stays unless it decomposes", "stays unless it decomposes"], "rev-vdW-DF2": ["stays unless it decomposes", "stays unless it decomposes", "stays unless it decomposes"], "optB88-vdW": ["stays unless it decomposes", "stays unless it decomposes", "stays but may not fill its layer"]}, "SiO₂": {"r²SCAN+rVV10": ["doesn't stay", "doesn't stay", "doesn't stay"], "rev-vdW-DF2": ["doesn't stay", "doesn't stay", "doesn't stay"], "optB88-vdW": ["doesn't stay", "doesn't stay", "doesn't stay"], "HSE06-D3(BJ)": ["doesn't stay", "doesn't stay", "doesn't stay"], "ωB97M-V": ["doesn't stay", "doesn't stay", "doesn't stay"]}}, "log10_of_the_precursor's_uptake_on_W(110)_over_that_on_SiO₂": {"without the inhibitor": {"r²SCAN+rVV10": [0.0, 0.0, 0.0], "rev-vdW-DF2": [0.1, 0.4, 1.0], "optB88-vdW": [0.0, 0.0, 0.1], "spread": [0.1, 0.4, 1.0]}}, "at_250_C": {"the inhibitor": "By r²SCAN+rVV10, on W(110) the inhibitor stays unless it decomposes, and on SiO₂ it doesn't stay. On W(110) H₂O removes a better-held molecule of the layer in about 10^0 s (C₆H₅* + H₂O → C₆H₆ + OH*, +0.6 eV), which may only thin it, as it's crowded. What that leaves can differ from the calculated gap. On W(110) no rate is given for the layer's loss by heat.", "without the inhibitor": "By r²SCAN+rVV10, on W(110) the precursor binds by 3.1 eV and stays, and is assumed to be taken up at every collision, which is an upper limit, as any barrier on its way in is left out. On SiO₂ the precursor is taken up by reacting (O–H* + HfCl₄ → O–HfCl₃* + HCl), at about 10^4 s⁻¹. Its calculated uptake is within tenfold on the two by all 3 methods. It's over 1 s⁻¹ on both by all 3 methods."}}}